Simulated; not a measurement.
{"formula": "MoSb4O12", "space_group": "I4/mmm", "property": "orbital make-up of the electronic states", "method": {"name": "r²SCAN+U (U = 2.7 eV on Mo), with Löwdin's projections of the states", "program": "our DFT code", "known_error": "In our tests on eleven compounds of Cr to Ni, VASP's U, which acts on other orbitals than our DFT code's, gave the d states 1 to 9 points more of the valence edge, in one made the lowest empty state another band's, and moved the d states' centre up by up to 0.4 eV and the anion's p down by up to 0.6 in the five where those were compared, while another choice of orbitals often changes a share by 10 to 60% of itself."}, "notes": ["Our DFT code projects the states on free atoms' orbitals, made orthogonal by Löwdin's method, and our own script averages over energy, so counts and shares are approximate.", "A shell's centre is the mean energy of the middle 80% of its filled states, over all its element's atoms, and its marks are the means around their 10% and 90% points. Its count includes its share of the bonds, so a formally empty shell has one too.", "What a shell has below the lowest energy that is counted, as in the 2s bands of N, O and F, is left out, so its count can be short.", "Energies are from the valence-band top, and states are counted down to −12 eV, or −17 for Sb 5s. A shell may have gaps between its marks, so its centre is a mean and needn't be a level. Weight in a distant band can pull a mark far out, and the centre too.", "The U lowers the filled states of the shell that it acts on and raises the empty ones, so these figures depend on its size.", "The shares of the highest filled and the lowest empty state are means over any states that are degenerate with them. Those within 0.3 eV can differ, since a flatter band nearby can outweigh that state.", "The rest of the states lies in shells that aren't named, such as most elements' outer s, or in no orbital, as between the atoms. Most metals' empty p shells aren't projected on, so their neighbours' counts and shares take in part of that weight.", "These states are calculated without spin–orbit coupling, which would split Sb 5p.", "The remaining notes are on the crystal's structure and ground state.", "The gap in r²SCAN+U may be too narrow, but a U on Mo or W can also open a gap in a crystal that is really a metal.", "r²SCAN+U can choose the wrong magnetic order, or give one to a crystal that really has none."], "caution": "The crystal's structure or ground state is in some doubt; see the notes after the results.", "values": {"filled_shells": {"Mo 4d": {"electrons_per_atom": 3.7, "centre_eV": -3.07, "lower_mark_eV": -5.4, "upper_mark_eV": -0.5}, "Sb 5s": {"electrons_per_atom": 0.7, "centre_eV": -8.31, "lower_mark_eV": -10.2, "upper_mark_eV": -4.0}, "Sb 5p": {"electrons_per_atom": 1.0, "centre_eV": -4.99, "lower_mark_eV": -7.7, "upper_mark_eV": -2.1}, "O 2p": {"electrons_per_atom": 5.0, "centre_eV": -2.54, "lower_mark_eV": -6.4, "upper_mark_eV": -0.4}}, "shares_within_0.3_eV_of_the_valence_band_top_percent": {"O 2p": 87, "Mo 4d": 10, "Sb 5p": 1, "the rest": 2}, "shares_within_0.3_eV_of_the_conduction_band_bottom_percent": {"Sb 5s": 38, "O 2p": 36, "Mo 4d": 6, "Sb 5p": 1, "the rest": 19}, "shares_of_the_highest_filled_state_percent": {"O 2p": 99, "the rest": 1}, "shares_of_the_lowest_empty_state_percent": {"Sb 5s": 38, "O 2p": 35, "Mo 4d": 6, "the rest": 21}}, "structure": {"cell": {"a": 7.67, "c": 7.271}, "sites": [["Mo", "2a", 0, 0, 0], ["Sb", "8f", 0.25, 0.25, 0.25], ["O", "8h", 0.3087, 0.3087, 0], ["O", "16n", 0, 0.232, 0.1749]], "relaxed_in": "r²SCAN+U (U = 2.7 eV on Mo)", "starting_structure": "a calculated one from the Alexandria database"}, "ground_state": {"method": "r²SCAN+U", "program": "our DFT code", "energy_above_hull_meV_per_atom": 72, "magnetic_order": "antiferromagnetic"}, "notes_on_the_results": {"notes": ["The remaining notes are on the crystal's structure and ground state.", "The electrons with a U may settle in several states, and this is the lowest that a search found in this cell."]}, "run_times": {"this_property": ["Our DFT code, r²SCAN+U single point with density of states (34 atoms, 48 k-points, 486-point k-mesh for the density of states, spin-polarised): 95 s on 16 vCPUs (AMD EPYC)."]}}